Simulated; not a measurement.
{"formula": "InGaHfF6", "space_group": "C2", "property": "infrared spectrum", "method": {"name": "r²SCAN, from the harmonic vibrations at Γ and the Born charges", "program": "dft", "known_error": "In our tests of r²SCAN on 200 measured infrared and Raman lines of 41 crystals, half of the frequencies were within 1.6% and nine in ten within 7%, soft ones worst, but no intensity was compared with a measurement."}, "notes": ["By symmetry, the optical modes are 11A + 13B, seen in both Raman and infrared spectra.", "Only a few kinds of bond are examined in naming a mode's motion, so it may also stretch others.", "The lines are at their harmonic, transverse frequencies, and a negative one is imaginary. Stability away from Γ wasn't calculated. Intensities are areas, averaged over directions and for a mole of the formula as it's written. A relative one has the largest as 100. Brackets give the direction of the field that is absorbed. Only the main shares of the kinetic energy are given.", "The values leave out spin–orbit coupling.", "The remaining notes are on the crystal's structure and ground state.", "The gap of a halide in r²SCAN is typically 25 to 35% too narrow, by our tests."], "caution": "Some of these results are doubtful; see the notes after them.", "structure": {"cell": {"a": 6.009, "b": 11.808, "c": 5.027, "beta": 87.19}, "sites": [["In", "2a", 0, 0, 0], ["Ga", "2b", 0, 0.348, 0.5], ["Hf", "2b", 0, 0.6941, 0.5], ["F", "4c", 0.1229, 0.5785, 0.2514], ["F", "4c", 0.1261, 0.8201, 0.2625], ["F", "4c", 0.2034, 0.2063, 0.3262]], "relaxed_in": "r²SCAN", "starting_structure": "a calculated one from the Alexandria database"}, "values": {"infrared_active_lines": 24, "strongest_line_cm-1": null, "as_calculated_for_the_unstable_structure": {"strongest_line_cm-1": 470, "its_intensity_km_per_mol": 369, "total_intensity_km_per_mol": 2867, "highest_polar_longitudinal_frequency_cm-1": 586, "lines": [{"frequency_cm-1": -57, "symmetry": "B (⊥ b)", "relative_intensity": 4, "raman_active": true, "kinetic_energy": "F 83%", "motion": "turns HfF₆ groups"}, {"frequency_cm-1": 36, "symmetry": "B (⊥ b)", "relative_intensity": 26, "raman_active": true, "kinetic_energy": "Ga 68%, F 17%"}, {"frequency_cm-1": 39, "symmetry": "A (∥ b)", "relative_intensity": 32, "raman_active": true, "kinetic_energy": "In 71%, F 17%"}, {"frequency_cm-1": 41, "symmetry": "B (⊥ b)", "relative_intensity": 21, "raman_active": true, "kinetic_energy": "In 59%, F 26%"}, {"frequency_cm-1": 55, "symmetry": "B (⊥ b)", "relative_intensity": 12, "raman_active": true, "kinetic_energy": "F 51%, In 41%"}, {"frequency_cm-1": 62, "symmetry": "B (⊥ b)", "relative_intensity": 1, "raman_active": true, "kinetic_energy": "F 47%, In 40%"}, {"frequency_cm-1": 72, "symmetry": "B (⊥ b)", "relative_intensity": 67, "raman_active": true, "kinetic_energy": "Ga 47%, F 37%"}, {"frequency_cm-1": 97, "symmetry": "A (∥ b)", "relative_intensity": 11, "raman_active": true, "kinetic_energy": "F 97%", "motion": "turns HfF₆ groups"}, {"frequency_cm-1": 111, "symmetry": "A (∥ b)", "relative_intensity": 17, "raman_active": true, "kinetic_energy": "Ga 60%, F 27%"}, {"frequency_cm-1": 127, "symmetry": "B (⊥ b)", "relative_intensity": 6, "raman_active": true, "kinetic_energy": "F 96%", "motion": "bends HfF₆ groups"}, {"frequency_cm-1": 135, "symmetry": "A (∥ b)", "relative_intensity": 0, "raman_active": true, "kinetic_energy": "F 95%", "motion": "bends HfF₆ groups"}, {"frequency_cm-1": 173, "symmetry": "A (∥ b)", "relative_intensity": 6, "raman_active": true, "kinetic_energy": "F 77%, Hf 18%", "motion": "bends HfF₆ groups"}, {"frequency_cm-1": 176, "symmetry": "B (⊥ b)", "relative_intensity": 28, "raman_active": true, "kinetic_energy": "F 79%", "motion": "bends HfF₆ groups"}, {"frequency_cm-1": 189, "symmetry": "B (⊥ b)", "relative_intensity": 28, "raman_active": true, "kinetic_energy": "F 51%, Hf 34%", "motion": "bends HfF₆ groups"}, {"frequency_cm-1": 204, "symmetry": "A (∥ b)", "relative_intensity": 35, "raman_active": true, "kinetic_energy": "F 86%", "motion": "bends HfF₆ groups"}, {"frequency_cm-1": 206, "symmetry": "B (⊥ b)", "relative_intensity": 12, "raman_active": true, "kinetic_energy": "F 98%", "motion": "bends HfF₆ groups"}, {"frequency_cm-1": 217, "symmetry": "A (∥ b)", "relative_intensity": 5, "raman_active": true, "kinetic_energy": "F 98%", "motion": "bends HfF₆ groups"}, {"frequency_cm-1": 267, "symmetry": "A (∥ b)", "relative_intensity": 24, "raman_active": true, "kinetic_energy": "F 96%", "motion": "bends HfF₆ groups"}, {"frequency_cm-1": 401, "symmetry": "B (⊥ b)", "relative_intensity": 92, "raman_active": true, "kinetic_energy": "F 87%", "motion": "stretches Hf–F antisymmetrically"}, {"frequency_cm-1": 424, "symmetry": "A (∥ b)", "relative_intensity": 76, "raman_active": true, "kinetic_energy": "F 92%", "motion": "stretches Hf–F antisymmetrically"}, {"frequency_cm-1": 429, "symmetry": "B (⊥ b)", "relative_intensity": 89, "raman_active": true, "kinetic_energy": "F 87%", "motion": "stretches Hf–F antisymmetrically"}, {"frequency_cm-1": 470, "symmetry": "A (∥ b)", "relative_intensity": 100, "raman_active": true, "kinetic_energy": "F 91%", "motion": "stretches Hf–F antisymmetrically"}, {"frequency_cm-1": 484, "symmetry": "B (⊥ b)", "relative_intensity": 82, "raman_active": true, "kinetic_energy": "F 93%", "motion": "stretches Hf–F antisymmetrically"}, {"frequency_cm-1": 583, "symmetry": "A (∥ b)", "relative_intensity": 3, "raman_active": true, "kinetic_energy": "F 99%", "motion": "stretches Hf–F symmetrically"}]}}, "ground_state": {"method": "r²SCAN", "program": "dft", "energy_above_hull_meV_per_atom": 167, "magnetic_order": "none"}, "notes_on_the_results": {"notes": ["The second strongest line, at 401 cm⁻¹, is 92% as strong as the strongest, so a small error could make them change places. No line or strength counts as a value, since the structure is unstable.", "The Born charges, as means over directions and each element's atoms, are 1.76 for In, 1.67 for Ga, 4.82 for Hf and −1.38 for F. A line's dipole needn't follow from the mean Born charges, since their principal values run from 1.33 to 2.06 for In, from 0.89 to 2.10 for Ga and from −2.54 to −0.51 for F.", "An imaginary frequency means that in r²SCAN the crystal would distort along that vibration. Moving the atoms along the vibration at 57i cm⁻¹ would lower the space group to P1.", "The remaining notes are on the crystal's structure and ground state.", "The crystal's relaxation moved far from the starting structure."]}, "run_times": {"this_property": ["r²SCAN DFPT Γ-point phonons, permittivity and Born charges with their ground state (9 atoms, 48 k-points, further k-points of its own for the field's response): 13 s on 16 vCPUs (AMD EPYC)."]}}